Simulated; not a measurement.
{"formula": "NaNpO2(CO3)", "space_group": "Pmn2_1", "property": "surface energy and band edges", "of": {"face": "(1 1 0)", "termination": "Na, with O at 0.27 Å beneath it as cut"}, "method": {"name": "r²SCAN on a slab", "program": "dft", "known_error": "Magnets with a gap are untested, and on ten faces of other crystals ionisation energies were on average 0.8 eV too low in r²SCAN and 0.4 eV off in HSE06, and up to 1.7 and 1.1 too low."}, "notes": ["The slab was started in the crystal's magnetic order, and no other was tried at the face.", "Its f electrons can settle in other orbitals than the crystal's, which isn't checked directly. In our tests that moved a metal's surface energy by about 0.1 J/m², and made an oxide's far too high.", "The band edges are the crystal's own, and leave out the face's states in the gap.", "The moments are sizes, for each element's outermost atoms, however deep those lie. Each is within a sphere whose radius is about 0.4 of its atom's shortest bond, so a change in that bond at the face changes the value by that alone.", "The cut parts a slightly buckled plane of atoms, and a face that ends in the whole plane can have very different values.", "The cut breaks 11.5 Na–O (2.35 to 2.84 Å) and 8.6 Np–O (2.49 to 2.60 Å) bonds per nm², for the two new faces together.", "The slab's atoms weren't shaken in DFT, so any distortion that orders the orbitals at the face may have been missed. In our tests with a U on six faces whose ions have a choice of orbitals, shaking lowered two surface energies, by 12 and 23%.", "The slab is bare and stoichiometric. A learned potential (PET-OMat) chose its cut and starting positions, from which r²SCAN relaxed it, with its middle held. A reconstruction may have been missed.", "The remaining notes are on the crystal's structure and ground state.", "A partly filled 5f shell has several states in r²SCAN, and a calculation can end in one that is up to 0.1 eV per atom above the lowest, with another gap and another ranking of the magnetic orders.", "The ground state's moments on neptunium are the spins alone, without the orbital moments that spin–orbit coupling brings. The real moments on neptunium, and their order, may be quite different, or they may vanish.", "r²SCAN puts the filled 5f levels of neptunium too high and the empty ones too low, so the real gap may be much wider than r²SCAN's, as it was by 1.5 to 2 eV in our tests of three dioxides.", "r²SCAN can choose the wrong magnetic order, or give one to a crystal that really has none."], "caution": "Some of these results are doubtful; see the notes after them.", "values": {"surface_energy_J_per_m2": 0.59, "ionisation_energy_eV": 5.91, "electron_affinity_eV": 4.17, "gap_at_face_eV": 1.16, "filled_surface_states_above_valence_top_eV": 0.44, "empty_surface_states_below_conduction_bottom_eV": 0.14, "tensile_surface_stress_averaged_over_directions_N_per_m": 0.3, "outer_atoms_move_out_from_slab_middle_A": {"Na": -2.46}, "moment_within_spheres_of_topmost_atoms_μB": {"Np": 1.52}, "their_moment_within_spheres_in_the_crystal_μB": {"Np": 1.56}}, "structure": {"cell": {"a": 4.89, "b": 4.385, "c": 10.602}, "sites": [["Na", "2a", 0, 0.2786, 0], ["Np", "2a", 0, 0.7662, 0.2551], ["C", "2a", 0, 0.85, 0.7518], ["O", "2a", 0, 0.1387, 0.7801], ["O", "2a", 0, 0.742, 0.4267], ["O", "2a", 0, 0.7802, 0.0819], ["O", "4b", 0.2322, 0.723, 0.7382]], "relaxed_in": "r²SCAN", "starting_structure": "a calculated one from the Materials Project", "slab": {"atoms": 96, "thickness_A": 19.6, "surface_cell": {"a": 6.57, "b": 10.6, "gamma": 90.0}}}, "ground_state": {"method": "r²SCAN", "program": "dft", "energy_above_hull_meV_per_atom": 0, "magnetic_order": "ferromagnetic", "kind_of_order_is_decided_in_this_method": false}, "notes_on_the_results": {"notes": ["Relaxing moves Na atoms by up to 2.6 Å, so the values are of a face that has rearranged, and may no longer end as it was cut.", "A calculation of the band edges in HSE06 failed.", "The values leave out spin–orbit coupling, which takes the crystal's gap from 1.74 to 1.69 eV, and can move both band edges.", "Another cut of this face gives 0.54 J/m².", "The remaining notes are on the crystal's structure and ground state.", "The magnetic order is undecided, since the lowest states are too close to rank with confidence."]}, "run_times": {"this_property": ["The learned potential PET-OMat, first guess at the structure, which DFT may not use (16 atoms): 8 s on 4 vCPUs (AMD EPYC).", "The learned potential PET-OMat, screening and relaxations of candidate slabs, 5 runs (at most 96 atoms): from 91 s (1 face) to 7.7 min (13 faces) on 16 vCPUs (AMD EPYC), summing to 15 min.", "r²SCAN single point, 12 runs (spin-polarised): from 33 s (32 atoms, 48 k-points) to 36 min (96 atoms, 8 k-points, cell with vacuum) on 16 vCPUs, summing to 2.0 h.", "r²SCAN single point, 3 runs (16 atoms, spin-polarised): from 77 s (64 k-points) to 2.1 min (72 k-points) on 4 vCPUs (Intel Xeon), summing to 5.3 min.", "r²SCAN single point, 5 runs (spin-polarised, cell with vacuum): from 13 min (64 atoms, 8 k-points) to 2.7 h (96 atoms, 45 k-points) on 32 vCPUs, summing to 6.6 h.", "r²SCAN relaxation in a fixed cell, 6 runs (spin-polarised, cell with vacuum): from 6.2 min (48 atoms, 8 k-points, 8 steps) to 3.0 h (64 atoms, 6 k-points, 46 steps) on 16 vCPUs, summing to 6.1 h.", "r²SCAN single point with band energies, 2 runs (spin-polarised, cell with vacuum): 18 min (80 atoms, 18 k-points, bands at 18 k-points) and 31 min (96 atoms, 8 k-points, bands at 14 k-points) on 16 vCPUs.", "r²SCAN single point with band energies (16 atoms, 36 k-points, bands at 1 k-point, spin-polarised): 56 s on 4 vCPUs (Intel Xeon).", "r²SCAN single point with band energies (96 atoms, 8 k-points, bands at 14 k-points, spin-polarised, cell with vacuum): 22 min on 32 vCPUs (AMD EPYC).", "HSE06 single point with band energies, 2 runs (16 atoms, 36 k-points, bands at 1 k-point, spin-polarised): 2.6 to 3.7 min each on 16 vCPUs (Intel Xeon).", "PBEsol+U single point, 2 runs (16 atoms, 18 k-points, spin-polarised): 14 to 37 s each on 4 vCPUs (AMD EPYC).", "PBEsol+U search for the lowest filling of the orbitals (16 atoms, 18 k-points, spin-polarised, light settings): 80 s on 4 vCPUs (AMD EPYC).", "HSE06 single point (48 atoms, 8 k-points, spin-polarised, cell with vacuum): 91 min on 16 vCPUs (Intel Xeon).", "HSE06 single point, with its SCF unconverged (64 atoms, 4 k-points, spin-polarised, cell with vacuum): 26 min on 16 vCPUs (Intel Xeon).", "HSE06 single point, unfinished, 2 runs (64 atoms, 4 k-points, spin-polarised, cell with vacuum): 5.0 h each on 16 vCPUs (Intel Xeon).", "r²SCAN single point, with its SCF unconverged, 2 runs (96 atoms, 8 k-points, spin-polarised, cell with vacuum): 26 to 27 min each on 16 vCPUs (Intel Xeon).", "r²SCAN single point, with its SCF unconverged, 3 runs (96 atoms, 45 k-points, spin-polarised, cell with vacuum): 55 min to 2.1 h each on 32 vCPUs (AMD EPYC), summing to 4.1 h.", "r²SCAN single point, out of memory, 2 runs (96 atoms, 45 k-points, spin-polarised, cell with vacuum): 1 to 2 s each on 32 vCPUs (AMD EPYC).", "Together these used 708 vCPU-hours.", "These runs were for 7 cuts of its faces together."]}}